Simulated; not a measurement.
{"formula": "Mg2Fe12P7", "space_group": "Pm", "property": "Bader charges", "method": {"name": "r²SCAN, with Bader's analysis of the density", "program": "our DFT code", "known_error": "In our tests on over 100 crystals, our DFT code's and VASP's mean charges of an element differed by 0.01 e in the median, and by about 0.3 e at most, in perchlorates, where our DFT code's match a calculation with all the electrons."}, "notes": ["Sites are numbered by element in the order of the structure's list, and are given only where an element's atoms differ by 0.05 e or more.", "A Bader charge is not an oxidation state: in a salt it's usually smaller, and in an alloy it also counts how the atoms share the space.", "Our own script averages the atoms' charges, and gives any maximum of the density on a bond between two like atoms of a non-metal or metalloid to those atoms.", "Electrons between the atoms, as in an electride, count as an atom's unless the density has a maximum there.", "The remaining notes are on the crystal's structure and ground state.", "r²SCAN puts the magnetic metals Cr, Fe and Co too low in energy beside many of their compounds, so one that has been made can seem unstable, most of all where that element is among its competing phases.", "r²SCAN can give a metal moments that are too large, or that the real one lacks, and can choose the wrong order."], "caution": "The crystal's structure or ground state is in some doubt; see the notes after the results.", "values": {"mean_charges_e": {"Mg": 1.68, "Fe": 0.39, "P": -1.16}, "charges_of_unlike_sites_e": {"Fe1": 0.36, "Fe2": 0.35, "Fe3": 0.26, "Fe4": 0.27, "Fe5": 0.34, "Fe6": 0.32, "Fe7": 0.29, "Fe8": 0.27, "Fe9": 0.64, "Fe10": 0.65, "Fe11": 0.31, "Fe12": 0.67, "P1": -1.23, "P2": -1.14, "P3": -1.21, "P4": -0.9, "P5": -1.16, "P6": -1.21, "P7": -1.24}, "mean_basin_volumes_Å3": {"Mg": 5.5, "Fe": 10.8, "P": 17.0}}, "structure": {"cell": {"a": 9.285, "b": 3.414, "c": 9.372, "beta": 119.25}, "sites": [["Mg", "1a", 0, 0, 0], ["Mg", "1b", 0.3407, 0.5, 0.6671], ["Fe", "1a", 0.1012, 0, 0.7075], ["Fe", "1a", 0.2953, 0, 0.3821], ["Fe", "1a", 0.41, 0, 0.1731], ["Fe", "1a", 0.6114, 0, 0.8941], ["Fe", "1a", 0.7895, 0, 0.6041], ["Fe", "1a", 0.8314, 0, 0.2165], ["Fe", "1b", 0.0577, 0.5, 0.2787], ["Fe", "1b", 0.2296, 0.5, 0.942], ["Fe", "1b", 0.5322, 0.5, 0.4226], ["Fe", "1b", 0.5714, 0.5, 0.1126], ["Fe", "1b", 0.7155, 0.5, 0.7665], ["Fe", "1b", 0.9052, 0.5, 0.4771], ["P", "1a", 0.0917, 0, 0.4594], ["P", "1a", 0.3813, 0, 0.9181], ["P", "1a", 0.5416, 0, 0.6169], ["P", "1a", 0.6767, 0, 0.3355], ["P", "1b", 0.2551, 0.5, 0.1953], ["P", "1b", 0.7919, 0.5, 0.0411], ["P", "1b", 0.9581, 0.5, 0.7587]], "relaxed_in": "r²SCAN", "starting_structure": "a calculated one from the Alexandria database"}, "ground_state": {"method": "r²SCAN", "program": "our DFT code", "energy_above_hull_meV_per_atom": 34, "magnetic_order": "ferrimagnetic"}, "notes_on_the_results": {"notes": ["The remaining notes are on the crystal's structure and ground state.", "The crystal's relaxation began in space group P-6 with 21 atoms in the primitive cell, and didn't keep that symmetry.", "A non-collinear magnetic order, of which none was calculated, is likely to be lower."]}, "run_times": {"this_property": ["Our DFT code, r²SCAN single point with Bader charges (21 atoms, 336 k-points, spin-polarised): 4.2 min on 16 vCPUs (AMD EPYC)."]}}